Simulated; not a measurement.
{"what": "Modifying a surface, as before an etch: added H, on bare wurtzite ZnO(10-10)", "coverage": "12 H atoms in the cell, which is 8.9 per nm², or 3/2 for each (1×1) cell of the unreconstructed face", "series": "The coverage changes, through 2, 6, 8, 12, 16 and 24 in the cell.", "method": "Plane-wave PAW DFT in our DFT code, with a smooth cutoff centred on 570 eV, a Γ-centred 2×2 mesh, a dipole correction, and Gaussian smearing of 0.02 eV, extrapolated to zero. Slabs and gases were relaxed in r²SCAN+rVV10. RPBE, rev-vdW-DF2 and HSE06 are single points on the r²SCAN+rVV10 structures and lattice, and of those only rev-vdW-DF2 has dispersion. The cell keeps the untreated lattice, so a modified layer can be strained. Energies have no zero-point, thermal or spin–orbit terms, and none is a barrier. Each slab's energy had a search for lower electronic states, spin-polarised ones included (a lighter one in HSE06). Each gas is the lowest of a few shapes, in each functional's own lowest spin, which needn't be the measured ground state.", "starting_surface": "Zn₆₄O₆₄, over 134.1 Å². The slab was cut from the bulk crystal, with 4 bilayers, of which the lowest 2 are held. Its back is bare and relaxed.", "search": "Basin hopping with short anneals, on the learned potentials PET-MAD-XS and PET-MAD-S (1.6), which have no spin, tried 17,073 structures, with the added atoms on the surface, in its bonds and beneath it. The lowest structures at a neighbouring coverage (after a further search) were also tried here, first on a learned potential. The surface's own atoms could move, but none was added or lost. A structure didn't count if a molecule had come off (but for a hydride that hydrogen bonds hold), if two like added atoms had bonded, if one lay among the held atoms, or if it stood over 6 Å above the starting top. DFT calculated 16 of them and relaxed 8, with PET-MAD-S choosing the optimiser's steps. The lowest in this cell needn't be the real surface's form, nor one that it can reach.", "known_errors": "This surface's values haven't been checked against measurements. On elemental metals, r²SCAN+rVV10 overbound 14 measured adatoms by a mean 12% of their bonds (0.41 eV), and RPBE erred by 5%. Against nine measured enthalpies of reactions among main-group gases, the bare electronic energies were off by a mean 2% (0.16 eV) in r²SCAN+rVV10, 8% in RPBE, 5% in rev-vdW-DF2 and 2% in HSE06. Against four of tungsten's fluorides, which also lack spin–orbit coupling, r²SCAN+rVV10 overbound by a mean 7% (0.9 eV). Removal energies haven't been checked against measurements, and aren't etch rates. They can jump by several eV between coverages, with how well the hole heals. Of about 1,600 whose remaining atoms another calculation also reached, a fifth were over 10% lower with the rest in its lowest known form. RPBE's removal energies can be far below the others'. In one test each on Si, TiN and HfO₂, relaxing the slabs in RPBE at its own volume raised them by 1, 5 and 19% (up to 0.65 eV), which closed under a fifth of that difference. A second search, twice as hard and from another seed, ended over 0.05 eV a cell above or below the first in 3 of 78 plain overlayers, and in 33 of 76 rebuilt layers. Those 33 differed by a median 3% of the mean reaction energy (0.04 eV), and four by over 10%. On the same structures and one k-point, VASP differed from our DFT code by a mean 0.7% in both 173 reaction energies (0.01 eV) and 100 removal energies (0.03 eV).", "lowest_structure_in_r²SCAN+rVV10": "The added atoms lie on the surface, and break none of its back bonds.", "reaction_energies_eV (negative is downhill)": [{"reaction": "1/2 H₂(g) → H(surface)", "mean_from_the_starting_surface": {"r²SCAN+rVV10": -0.32, "RPBE": -0.21, "rev-vdW-DF2": -0.27, "HSE06": -0.31}, "methods_on_its_sign": "they agree", "mean_from_8_to_12_in_the_cell": {"r²SCAN+rVV10": -0.27, "RPBE": -0.16, "rev-vdW-DF2": -0.23, "HSE06": -0.26}}, {"reaction": "H(g) → H(surface)", "mean_from_the_starting_surface": {"r²SCAN+rVV10": -2.65, "RPBE": -2.5, "rev-vdW-DF2": -2.7, "HSE06": -2.58}, "methods_on_its_sign": "they agree"}], "taking_off_an_atom": {"about": "The energy to take one atom of the surface into the gas, alone or with ligands from within 5 Å. PET-MAD-S ranked up to 12 unlike atoms that have enough within that reach, mostly with only their own and the nearest others, and DFT relaxed what the easiest of those left behind. That had no further search, so each value is an upper bound on its reaction's energy in this cell. A lone atom was taken from a modified site. Bonds and moves are net changes, since a like atom can drop into the hole. Only these products were tried.", "from_this_surface": [{"leaves_as": "H₂O(g)", "its_unpaired_electrons_in_r²SCAN+rVV10": 0, "energy_eV": {"r²SCAN+rVV10": 1.86, "RPBE": 0.84, "rev-vdW-DF2": 1.47, "HSE06": 1.55}, "methods_on_the_sign": "they agree", "bonds_cut": {"Zn–O": 3, "Zn–H": 1}, "net_bonds_gained_by_the_rest": {"Zn–Zn": 3}, "its_ligands": "It had 1 of its 2 ligands, and took 1 from other atoms.", "atoms_tried": 5, "largest_move_of_the_rest_Å": 0.72}]}, "the_modified_layer": {"about": "All in r²SCAN+rVV10, as means over each group. For the surface's own atoms, two numbers are the values before and after the modification. Bonds are judged by distance. A back bond joins two of the starting surface's atoms, other than H and terminal groups, and counts as broken once it's 25% longer or another atom has gone into it. ICOHP (more negative for a stronger covalent bond, and not a bond energy) and the bond order ICOBI come from our DFT code's own, still provisional projection, and compare only between bonds of the same elements. Bader's charges are left out where their basins are in doubt. Löwdin's depend on the projection, and show only trends.", "added_atoms": [{"atoms": "6 H, bonded to 1 Zn", "height_over_those_Å": 1.4, "Bader_charge_e": -0.39, "Löwdin_charge_e": -0.47, "H–Zn": {"length_Å": 1.552, "ICOHP_eV": -3.07, "ICOBI": 0.56}}, {"atoms": "6 H, bonded to 1 O", "height_over_those_Å": 0.87, "Bader_charge_e": 0.6, "Löwdin_charge_e": 0.41, "H–O": {"length_Å": 0.972, "ICOHP_eV": -9.33, "ICOBI": 0.77}}], "lowest_and_highest_added_atom_over_the_starting_top_Å": [0.87, 1.63], "mean_distance_to_the_nearest_like_added_atom_Å": {"H": 2.19}, "the_surface's_atoms": [{"atoms": "6 O, bonded to 1 H of the added atoms", "rise_Å": -0.01, "Bader_charge_e": [-1.24, -1.26], "change_of_Löwdin_charge_e": 0.24, "back_bonds_an_atom": {"before": 3.0, "kept": 3.0}, "kept_back_bonds": {"to": "Zn", "length_Å": [1.885, 2.043], "ICOHP_eV": [-2.56, -1.6], "ICOBI": [0.339, 0.193]}}, {"atoms": "6 Zn, bonded to 1 H of the added atoms", "rise_Å": 0.57, "Bader_charge_e": [1.24, 1.05], "change_of_Löwdin_charge_e": -0.14, "back_bonds_an_atom": {"before": 3.0, "kept": 3.0}, "kept_back_bonds": {"to": "O", "length_Å": [1.888, 2.046], "ICOHP_eV": [-2.41, -1.51], "ICOBI": [0.328, 0.179]}}], "broken_back_bonds_in_the_cell": 0}, "levels_eV": {"about": "The edges are the highest filled and lowest empty levels on the mesh, from the vacuum over the top face. The whole slab's are often states of its untreated back. They are a thin slab's, which may be surface states, and aren't the bulk's ionisation energy or electron affinity.", "edges": {"r²SCAN+rVV10": {"before": {"whole_slab": [-5.91, -4.65]}, "after": {"whole_slab": [-6.48, -5.07]}}, "HSE06": {"before": {"whole_slab": [-6.7, -4.17]}, "after": {"whole_slab": [-7.39, -4.7]}}}, "rise_of_the_vacuum_level_over_the_held_atoms'_potential": {"r²SCAN+rVV10": 0.55, "RPBE": 0.58, "rev-vdW-DF2": 0.42, "HSE06": 0.66}}, "other_structures": {"others_that_r²SCAN+rVV10_relaxed_to_within_0.01_to_0.2_eV_a_cell": 0, "some_with_other_sites_or_bonds (which needn't be the next lowest)": [{"r²SCAN+rVV10_energy_above_this_one_eV_a_cell": 1.55, "added_atoms": "7 H bonded to 1 O; 4 H bonded to 1 Zn; 1 H bonded to 2 Zn. Broken bonds of the surface's own: 3. New ones: 2."}]}, "structure": {"about": "Relaxed in r²SCAN+rVV10, in Cartesian Å, and without its 64 deepest atoms.", "cell": [[12.903, 0.0, 0.0], [0.0, 10.392, 0.0], [0.0, 0.0, 29.0]], "added": ["H 1.77 1.74 12.95", "H 7.91 1.74 12.95", "H 1.77 6.94 12.95", "H 7.91 6.93 12.95", "H 11.29 6.90 12.95", "H 11.29 1.70 12.95", "H 8.05 10.06 12.18", "H 1.63 10.06 12.18", "H 8.05 4.87 12.18", "H 11.29 4.90 12.18", "H 1.63 4.87 12.18", "H 11.29 10.10 12.18"], "others": ["Zn 11.29 7.57 11.55", "Zn 11.29 2.38 11.55", "Zn 8.08 2.38 11.55", "Zn 8.08 7.58 11.55", "Zn 1.60 2.38 11.55", "Zn 1.60 7.58 11.55", "O 11.29 4.46 11.32", "O 11.29 9.65 11.32", "O 8.08 9.64 11.31", "O 8.08 4.45 11.31", "O 1.60 9.64 11.31", "O 1.60 4.45 11.31", "O 4.84 9.70 11.28", "O 4.84 4.50 11.28", "Zn 4.84 2.67 10.96", "Zn 4.84 7.86 10.96", "Zn 6.39 10.36 10.41", "Zn 3.29 5.17 10.41", "Zn 3.29 10.36 10.41", "Zn 6.39 5.17 10.41", "O 9.68 7.15 10.40", "O 9.68 1.96 10.40", "O 0.00 7.15 10.40", "O 0.00 1.96 10.40", "Zn 9.67 5.21 10.37", "Zn 9.67 0.01 10.37", "Zn 0.00 5.21 10.37", "Zn 0.00 0.01 10.37", "O 6.50 1.93 10.34", "O 3.18 1.93 10.34", "O 6.50 7.12 10.34", "O 3.18 7.12 10.34", "O 9.69 4.54 8.55", "O 9.69 9.74 8.55", "O 12.89 4.54 8.55", "O 12.89 9.74 8.55", "Zn 9.69 7.76 8.54", "Zn 9.69 2.57 8.54", "Zn 12.89 7.76 8.54", "Zn 12.89 2.56 8.54", "O 6.47 9.73 8.53", "O 3.21 4.54 8.53", "O 3.21 9.73 8.53", "O 6.47 4.54 8.53", "Zn 3.19 2.56 8.47", "Zn 3.19 7.76 8.47", "Zn 6.49 2.56 8.47", "Zn 6.49 7.76 8.47", "Zn 4.84 10.36 7.63", "Zn 4.84 5.17 7.63", "Zn 1.60 5.18 7.62", "Zn 8.07 5.18 7.62", "Zn 1.60 10.37 7.62", "Zn 8.07 10.37 7.62", "Zn 11.29 10.38 7.61", "Zn 11.29 5.19 7.61", "O 4.84 1.95 7.57", "O 4.84 7.14 7.57", "O 11.29 1.95 7.57", "O 11.29 7.15 7.57", "O 8.10 1.94 7.56", "O 8.10 7.14 7.56", "O 1.58 7.14 7.56", "O 1.58 1.94 7.56"]}, "run_times": ["r²SCAN+rVV10 relaxation of the starting surface in our DFT code, with other functionals' single points (128 atoms): 846 s on 16 vCPUs (AMD EPYC).", "r²SCAN+rVV10 relaxations of a gas in our DFT code, with other functionals' single points, 3 runs (1 to 3 atoms): 29 to 800 s each on 8 vCPUs (AMD EPYC).", "relaxations with the treatment undone, on the learned potential PET-MAD-S (1.6): 29 s on 16 vCPUs (Intel Xeon Platinum 8259CL).", "HSE06 single points in our DFT code, from r²SCAN+rVV10's states, 2 runs (128 to 140 atoms): 46 to 81 s each on one H200.", "basin hopping on the learned potentials PET-MAD-XS and PET-MAD-S (1.6), 3 runs (140 atoms): 2,443 to 4,638 s each on 16 vCPUs (AMD EPYC, Intel Xeon).", "r²SCAN+rVV10 relaxations of a coverage's candidates in our DFT code, with other functionals' single points (140 atoms): 2,537 s on 16 vCPUs (AMD EPYC).", "relaxations with a learned potential, and not DFT (140 atoms): 2 s on one shared H100.", "r²SCAN+rVV10 relaxations of the surfaces that products leave behind, in our DFT code, with other functionals' single points (137 atoms): 1,271 s on 16 vCPUs (AMD EPYC)."]}